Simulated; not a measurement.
{"formula": "Sc8IrZn2", "space_group": "C2/m", "property": "relaxed structure and formation energy", "method": {"name": "r²SCAN", "program": "dft", "known_error": "On alloys and other crystals with few anions or none in our tests, it missed measured formation enthalpies by 0.05 eV per atom and volumes by 1.5% on average. Its competing phases and elements may have used any of our builds. Put on one zero, their energies agreed within 0.13 meV per atom in nine of ten, but about one magnetic run in fifty ended in another state."}, "notes": ["A learned potential took the relaxation's first steps, and DFT finished it. No distortion of lower symmetry was looked for, except any that an order of spins or orbitals brings, so the crystal may be unstable against one.", "The values with spin–orbit coupling rest on a further run, with no atom moved and the spins started along c. All the others leave it out.", "The hull is built from a list of measured and predicted phases of these elements, in the same method. Most of those were relaxed by a learned potential and then loosely by DFT, which in a few left the potential's cell as it was.", "In our tests the cohesive energies of 22 transition metals missed by 0.4 eV per atom on average, and a compound carries its elements' errors in proportion.", "The states at the Fermi level are averaged over about 0.1 eV.", "A label such as Sc1 counts that element's sites, in the structure's order.", "The formation energy is relative to hcp Sc (ferromagnetic in r²SCAN, unlike the real metal; the moments lower that metal by about 40 meV per Sc atom), fcc Ir and hcp Zn.", "Our list of phases has no other structure of this formula, so none was compared."], "caution": "Some of these results are doubtful; see the notes after them.", "values": {"formation_energy_eV_per_atom": -0.377, "energy_above_hull_meV_per_atom": 39, "cohesive_energy_eV_per_atom": 4.22, "band_gap_eV": 0.0, "states_at_fermi_level_per_eV_per_atom": 0.61, "unenhanced_sommerfeld_coefficient_mJ_per_K2_per_mol_of_atoms": 1.43, "density_g_per_cm3": 4.92, "volume_Å3_per_atom": 20.95, "magnetic_order": "ferromagnetic", "kind_of_order_is_decided_in_this_method": false, "net_moment_μB_per_formula_unit": 1.51, "formation_energy_with_spin_orbit_eV_per_atom": -0.375, "band_gap_with_spin_orbit_eV": 0.0, "states_at_fermi_level_with_spin_orbit_per_eV_per_atom": 0.61, "dimensions_of_bonding": 3, "is_polar": false, "nearest_neighbours_Å": {"Sc–Ir": 2.67, "Sc–Zn": 2.67}, "neighbours": {"Sc1": "1 Ir at 2.67 Å, 2 Zn at 2.98 Å and 10 Sc at 3.07 to 3.67 Å", "Sc2": "3 Zn (1 at 2.69 and 2 at 3.00 Å), 1 Ir at 2.69 Å and 9 Sc at 3.12 to 3.61 Å", "Sc3": "3 Zn (1 at 2.67 and 2 at 3.14 Å) and 10 Sc at 3.12 to 3.50 Å", "Sc4": "1 Zn at 2.73 Å, 2 Ir at 2.85 Å and 10 Sc at 3.07 to 3.67 Å [1 more Zn at 3.63 Å]", "Ir": "8 Sc (2 at 2.67, 2 at 2.69 and 4 at 2.85 Å) [cube]", "Zn": "9 Sc at 2.67 to 3.14 Å"}, "lowest_mixture_of_other_formulas": [{"formula": "Sc2Zn", "space_group": "Pnma", "share_of_atoms": 0.545, "formation_energy_eV_per_atom": -0.295, "structure_is_from": "OQMD"}, {"formula": "Sc11Ir4", "space_group": "Fm-3m", "share_of_atoms": 0.341, "formation_energy_eV_per_atom": -0.746, "structure_is_from": "the Materials Project"}, {"formula": "Sc", "share_of_atoms": 0.114}], "energy_above_that_mixture_meV_per_atom": 39}, "structure": {"cell": {"a": 16.078, "b": 4.808, "c": 6.357, "beta": 110.28}, "sites": [["Sc", "4i", 0.0919, 0, 0.44], ["Sc", "4i", 0.1624, 0, 0.9671], ["Sc", "4i", 0.3044, 0, 0.7002], ["Sc", "4i", 0.4771, 0, 0.215], ["Ir", "2a", 0, 0, 0], ["Zn", "4i", 0.3213, 0, 0.2973]], "relaxed_in": "r²SCAN", "before_relaxation": {"source": "a calculated one from the Alexandria database", "space_group": "C2/m", "cell": {"a": 16.119, "b": 4.787, "c": 6.395, "beta": 110.05}, "sites": [["Sc", "4i", 0.0925, 0, 0.4412], ["Sc", "4i", 0.162, 0, 0.9649], ["Sc", "4i", 0.3038, 0, 0.701], ["Sc", "4i", 0.4771, 0, 0.215], ["Ir", "2a", 0, 0, 0], ["Zn", "4i", 0.3204, 0, 0.2974]]}}, "notes_on_the_results": {"notes": ["The magnetic order is undecided, since the lowest states are too close to rank with confidence. DFT often gives a metal weak moments that the real one lacks, so this one's may not be real."]}, "run_times": {"relaxation_and_ground_state": ["The learned potential PET-MAD, first guess at the structure, which DFT may not use (11 atoms): 14 s on 4 vCPUs (Intel Xeon).", "r²SCAN single point, 2 runs (11 atoms): 16 s (144 k-points, light settings) and 45 s (48 k-points, spin-polarised) on 4 vCPUs (Intel Xeon).", "r²SCAN single point, 18 runs (spin-polarised): from 9 s (11 atoms, 144 k-points, light settings) to 2.8 min (44 atoms, 48 k-points, light settings) on 16 vCPUs, summing to 11 min.", "r²SCAN relaxation (11 atoms, 200 k-points, spin-polarised, 6 steps): 26 s on 16 vCPUs (AMD EPYC).", "r²SCAN single point with band energies (11 atoms, 384 k-points, bands at 338 k-points, spin-polarised): 45 s on 16 vCPUs (AMD EPYC).", "r²SCAN single point with density of states (11 atoms, 100 k-points, 800-point k-mesh for the density of states, spin-polarised): 13 s on 16 vCPUs (AMD EPYC).", "r²SCAN+SOC single point with density of states (11 atoms, 100 k-points, 800-point k-mesh for the density of states): 2.0 min on 16 vCPUs (Intel Xeon).", "Together these used 3.9 vCPU-hours."]}}